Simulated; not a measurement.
{"formula": "LaNi9Si4", "space_group": "I4/mcm", "property": "optical response and colour of a metal", "method": {"name": "r²SCAN", "program": "dft", "known_error": "In our tests on 21 metals, its reflectance near 633 nm missed the measured one by 4 percentage points in the median, but by 19 to 28 in copper, TiN and AuAl₂, and in an earlier test by 38 in VN."}, "notes": ["The spectrum is that of independent particles, without local fields or spin–orbit coupling. The free electrons' damping isn't calculated, but taken as 0.1 eV. The transitions between bands are smeared by 0.1 eV, and their lifetimes, which would smooth peaks and dips, are left out.", "A reflectance is a flat surface's at normal incidence, and the colour is that of its mirror reflection in daylight. They and ε are means over polarisations. The film is free-standing and has that mean ε, and the sunlight is AM1.5G. The sphere is far smaller than the wavelength, and a value for a range is a mean over photon energy.", "r²SCAN misplaces the f levels of La, so the transitions from or to them are unreliable.", "The lowest plasmon is taken as the first energy at which ε₁ rises through zero with an ε₂ under 2, or under 5 if that zero is sharp. The strongest peak of energy loss can lie far higher. Over 8 eV ε₁ often grazes zero, so the plasmon can be many eV wide, and another zero could have counted. Its energy hasn't been tested against measurement."], "values": {"unscreened_plasma_energy_of_free_electrons_eV": 3.01, "least_unscreened_plasma_energy_over_polarisations_eV": 2.65, "polarisation_of_plasmon_and_onset": "along c", "lowest_plasmon_eV": 16.58, "interband_onset_eV": null, "reflectance_percent": {"450 nm": 45, "550 nm": 50, "633 nm": 51, "650 nm": 51}, "permittivity_at_633_nm": {"ε1": -1.9, "ε2": 14}, "interband_ε2": {"0.5 eV": 118, "0.75 eV": 69, "1 eV": 33, "1.25 eV": 20, "1.5 eV": 14, "2 eV": 14, "3 eV": 9.7, "5 eV": 7.9}, "plasmonic_quality_−ε1/ε2_at_633_nm": 0.13, "colour_CIELAB": {"L*": 76, "a*": -1, "b*": 5, "C*": 5}, "sunlight_absorbed_by_an_opaque_piece_percent": 39, "daylight_through_a_10_nm_film_percent": 32, "width_of_hyperbolic_range_eV": 0.0, "absorption_of_a_small_sphere_in_water_um2_per_um3": {"400 to 700 nm": 21, "700 to 1350 nm": 6.8}, "mean_interband_ε2_from_800_to_2500_nm": 45}, "structure": {"cell": {"a": 7.802, "c": 11.341}, "sites": [["La", "4a", 0, 0, 0.25], ["Ni", "4d", 0, 0.5, 0], ["Ni", "16k", 0.0682, 0.2053, 0], ["Ni", "16l", 0.1293, 0.6293, 0.3155], ["Si", "16l", 0.1711, 0.6711, 0.1165]], "relaxed_in": "r²SCAN", "starting_structure": "a measured one from the Crystallography Open Database"}, "ground_state": {"method": "r²SCAN", "program": "dft", "energy_above_hull_meV_per_atom": 2, "magnetic_order": "none"}, "notes_on_the_results": {"notes": ["The free electrons' plasma energy is 3.01 eV (2.7 across c and 3.6 along c). The plasmon is given for light polarised along c, where the crystal conducts best. That polarisation's ε₁ first rises through zero at 1.70 eV, but with an ε₂ of 12 that is too damped to count as a plasmon. The lowest zero that is sharp, or has little loss, is the plasmon at 16.58 eV.", "For light polarised along c, the ε₂ of the transitions between bands is already over 1 at 0.3 eV, the lowest energy that is looked at, so no onset is given. A clear window, in which it stays under 1 just above the plasmon, is looked for only where the plasmon lies under 5 eV.", "At 633 nm, by axis, ε is −3.5 + 15i across c and 1.4 + 13i along c. Depending on the polarisation, it reflects 54% across c and 44% along c, a contrast of 10 points.", "The absorption of a small sphere of it in water has no strong, clear peak between 0.5 and 5 eV, but rises to 53 μm² per μm³ by 5 eV. The sphere's plasmon needs ε₁ near −3.5 and a small ε₂.", "From 1.70 eV to 3.13 eV, ε₁ is negative for one polarisation and positive for another, and that is the widest of several such stretches. But to count as hyperbolic it has to be larger in size than ε₂ in both, and no such range is 0.05 eV wide. Within that stretch it comes nearest at 2.08 eV, where ε is −3.4 + 14i across c and 1.8 + 13i along c."]}, "run_times": {"this_property": ["r²SCAN single point with independent-particle optics (28 atoms, 200 k-points, 224 empty bands): 67 min on 16 vCPUs (AMD EPYC)."]}}